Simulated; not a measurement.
{"formula": "Cu3NbSe2S2", "space_group": "Cmm2", "property": "elastic stiffness", "method": {"name": "r²SCAN, from the stresses under strains of about 1% with the atoms relaxed, at 0 K", "program": "dft", "known_error": "In our tests of r²SCAN on semiconductors and insulators without moments, the bulk modulus was typically 6% from the measured one (167 crystals), and the shear modulus 4%, mostly too high (57)."}, "notes": ["The constants are the independent ones, in Voigt's notation, with x along a and y in the plane of a and b.", "The first three moduli are a polycrystal's, as Hill's means of Reuss's and Voigt's bounds, and they give the sound speeds and the Debye temperature. The hydrostatic bulk modulus is a single crystal's, in the limit of zero pressure. The minimum conductivity is Cahill's estimate of what vibrations alone would carry in the same solid fully disordered, at high temperature, and isn't the crystal's.", "An elastically stable crystal can still have unstable vibrations.", "The remaining notes are on the crystal's structure and ground state.", "r²SCAN puts Cu's and Ag's filled d levels too high, so such a compound's gap is typically 0.6 to 1.1 eV too narrow, and can close."], "structure": {"cell": {"a": 7.763, "b": 8.004, "c": 5.568}, "sites": [["Cu", "2a", 0, 0, 0], ["Cu", "4c", 0.25, 0.25, 0.4815], ["Nb", "2a", 0, 0, 0.4952], ["Se", "4d", 0.2585, 0, 0.7445], ["S", "4e", 0, 0.2344, 0.2519]], "relaxed_in": "r²SCAN", "starting_structure": "a calculated one from the Materials Project"}, "values": {"bulk_modulus_GPa": 41.2, "shear_modulus_GPa": 26.5, "young_modulus_GPa": 65.5, "poisson_ratio": 0.24, "elastically_stable": true, "elastic_constants_GPa": {"C11": 82.4, "C12": 32.3, "C13": 15.9, "C22": 71.1, "C23": 15.5, "C33": 90.7, "C44": 20.4, "C55": 20.1, "C66": 37.6}, "density_g_per_cm3": 4.85, "hydrostatic_bulk_modulus_GPa": 41.1, "bulk_modulus_bounds_GPa": [41.1, 41.3], "shear_modulus_bounds_GPa": [25.3, 27.7], "universal_anisotropy_index": 0.46, "bulk_over_shear_modulus": 1.55, "young_moduli_along_x_y_z_GPa": [66.8, 57.5, 86.2], "linear_compressibilities_along_x_y_z_per_TPa": [6.98, 9.1, 8.25], "longitudinal_sound_speed_km_per_s": 3.97, "transverse_sound_speed_km_per_s": 2.34, "mean_sound_speed_km_per_s": 2.59, "debye_temperature_K": 277, "minimum_lattice_thermal_conductivity_W_per_m_K": 0.62}, "ground_state": {"method": "r²SCAN", "program": "dft", "energy_above_hull_meV_per_atom": 0, "magnetic_order": "none"}, "run_times": {"this_property": ["r²SCAN relaxation in a fixed cell for the elastic constants, 6 runs (8 atoms, 108 k-points): from 17 s (4 steps) to 20 s (5 steps) on 16 vCPUs (AMD EPYC), summing to 1.8 min.", "r²SCAN relaxation in a fixed cell for the elastic constants (8 atoms, 108 k-points, 1 step): 14 s on 4 vCPUs (AMD EPYC).", "Together these used 30 vCPU-minutes."]}}